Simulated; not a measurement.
{"formula": "Mg3Ti9O20", "space_group": "P1", "property": "barrier to an ion's migration", "of": {"ion": "Mg", "charge": 2, "mechanism": "vacancy", "path": "the easiest that leads in all three directions"}, "method": {"name": "r²SCAN+U (U = 1.4 eV on Ti) in a supercell, on paths from nudged elastic bands in the learned potential PET-OMat", "program": "The DFT code, with UPET 0.3.1 and ASE 3.30 for the paths", "known_error": ""}, "notes": ["The barrier is the least energy, above the lowest form of one isolated vacancy, at which the hops that were found join into one network in three directions. The energy to make the vacancy, its binding to other defects, and zero-point motion are left out.", "The supercell has 128 atoms and repeats every 10.6 Å, with the crystal's lattice held. The vacancy is made by removing Mg²⁺, against a uniform background charge, so no polaron goes with it.", "The potential's own figures and the size corrections come from structures that the learned potential PET-OMat relaxed and DFT didn't. The potential was trained on PBE, and has no notion of charge.", "Each energy has its own size correction, for the strain between the defect and its periodic copies, which the potential finds in a cell of 256 atoms. By a sum over point charges, the charge's interaction with its copies makes the barrier too high by about 0.7 eV divided by the static permittivity, which wasn't calculated.", "An element's sites are numbered in the order in which the structure lists them.", "The search follows a limited number of forms and hops, and can miss a lower path.", "Fixed settings of the search for hops, unless a run says otherwise: BFGS relaxes the defect's forms to 0.015 eV/Å or for 150 steps, whichever comes first. Each hop is first relaxed halfway along, in up to 5 of the roomiest ways past the atoms in between. Only hops that may bear on a barrier, and a few more, get a band, by one of those ways. Another way gets one only if its middle lies below that band's top, so a lower way can be missed. A band starts with 5 to 9 images between its ends, and has springs of 1 eV/Å² and the improved tangent. FIRE moves it to 0.3 eV/Å or for 25 steps, and then, with its top image climbing and looser limits for the others, to 0.04 eV/Å or for 80 steps. A band that passes a resting place is split there. A top image that hasn't settled is then moved on its own, by BFGS. A hop is given up if its ends relax to other places, if over 0.12 eV/Å is left on its top image, or if an atom jumps over 2.2 Å between images. In a larger cell BFGS relaxes each form and saddle to 0.01 eV/Å or for 110 steps, with a saddle kept from moving along its unstable mode, or along its band if none is found. It counts as lost there if its fastest atom's distance to one of its 4 nearest neighbours changes by over 0.3 Å. Any band still running 120 minutes into the search is stopped, and so is any relaxation at 180 minutes.", "Fixed settings of the denser bands in PET-OMat: up to 12 hops that still have no saddle, and may decide the easiest path or the barrier that was asked for, get such bands from two starts, and keep the lower. Those have 7 to 35 images between their ends, whatever number the run has set, and springs of 5 eV/Å². FIRE moves them whole for up to 250 steps, and only then do their top images climb, by BFGS. They are given up 220 minutes into the search, and in this potential the search's other two limits on time are 180 minutes longer than usual.", "Fixed settings of DFT's correction of a hop: it takes up to 10 quasi-Newton steps, which start from the potential's force constants and move no atom over 0.2 Å. They end once the next is predicted to change the energy by under 0.02 eV, or 0.06 after the last that is allowed, and that change is added. A saddle whose first forces reach 0.15 eV/Å (rms) is also tested by a step off it, if any step is left.", "The remaining notes are on the crystal's structure and ground state.", "r²SCAN+U can choose the wrong magnetic order, or give one to a crystal that really has none.", "A U can give moments to a compound with one d electron that really has none, as it does the metal SrVO₃, and VO₂, whose ions really pair.", "With a U, an order of the d orbitals can distort a crystal far more than it really does."], "caution": "Some of these results are doubtful; see the notes after them.", "values": {"barrier_in_all_three_directions_eV": 3.99, "hops_calculated_in_DFT": [{"between": "Mg3 and Mg2", "length_Å": 6.29, "saddle_above_the_lowest_form_eV": 3.96}, {"between": "Mg3 and Mg6", "length_Å": 6.29, "saddle_above_the_lowest_form_eV": 3.99}, {"between": "Mg4 and Mg5", "length_Å": 6.29, "saddle_above_the_lowest_form_eV": 4.12}, {"between": "Mg4 and Mg1", "length_Å": 6.29, "saddle_above_the_lowest_form_eV": 4.12}], "energy_above_the_lowest_form_eV": {"Mg4": 0.0, "Mg3": 0.08, "Mg6": 0.11, "Mg2": 0.15, "Mg1": 0.19, "Mg5": 0.24}, "neighbours_of_the_moving_ion": {"at_the_limiting_saddle": "4 O at 1.96 Å, 2 more O at 2.30 Å and 4 Ti at 2.59 Å", "nearest_other_atom_there": "Mg at 3.34 Å", "nearest_O_there_had_they_not_moved": "2.01 to 2.08 Å", "nearest_O_when_it_is_on_its_lattice_site": "6 at 2.00 to 2.21 Å"}, "size_correction_in_the_barrier_eV": -0.02, "by_the_learned_potential_alone": {"barrier_in_all_three_directions_eV": 3.83, "energies_along_the_limiting_hop_without_size_correction_eV": [0.0, 1.17, 1.53, 2.31, 3.29, 3.86, 3.65, 2.53, 1.76, 1.2, 0.07], "limiting_hop_bows_by_Å": 1.9}}, "structure": {"cell": {"a": 7.464, "b": 10.467, "c": 10.699, "alpha": 97.25, "beta": 105.42, "gamma": 109.82}, "sites": [["Mg", "1a", 0, 0, 0], ["Mg", "1a", 0.0007, 0.4993, 0.9992], ["Mg", "1a", 0.4435, 0.3324, 0.5002], ["Mg", "1a", 0.4464, 0.8339, 0.5004], ["Mg", "1a", 0.5001, 0.2495, 0.0013], ["Mg", "1a", 0.502, 0.7504, 0.0006], ["Ti", "1a", 0.0738, 0.2095, 0.8181], ["Ti", "1a", 0.0762, 0.7061, 0.8194], ["Ti", "1a", 0.1909, 0.0347, 0.3139], ["Ti", "1a", 0.1907, 0.5324, 0.314], ["Ti", "1a", 0.2556, 0.2972, 0.1835], ["Ti", "1a", 0.2569, 0.8005, 0.1849], ["Ti", "1a", 0.3756, 0.6269, 0.6867], ["Ti", "1a", 0.3783, 0.1263, 0.6864], ["Ti", "1a", 0.5697, 0.4558, 0.8144], ["Ti", "1a", 0.5749, 0.958, 0.8182], ["Ti", "1a", 0.6856, 0.7823, 0.3123], ["Ti", "1a", 0.6867, 0.285, 0.3163], ["Ti", "1a", 0.7551, 0.0503, 0.1828], ["Ti", "1a", 0.7576, 0.5464, 0.1807], ["Ti", "1a", 0.8704, 0.3765, 0.6842], ["Ti", "1a", 0.8737, 0.8768, 0.6881], ["Ti", "1a", 0.9443, 0.0793, 0.5003], ["Ti", "1a", 0.9494, 0.5853, 0.5002], ["O", "1a", 0.0068, 0.8526, 0.862], ["O", "1a", 0.008, 0.3519, 0.8653], ["O", "1a", 0.0335, 0.1341, 0.1865], ["O", "1a", 0.0362, 0.6366, 0.1852], ["O", "1a", 0.0966, 0.0381, 0.684], ["O", "1a", 0.1014, 0.5479, 0.6836], ["O", "1a", 0.1425, 0.9217, 0.1361], ["O", "1a", 0.1444, 0.4226, 0.1375], ["O", "1a", 0.2068, 0.6889, 0.9975], ["O", "1a", 0.2091, 0.1892, 0.0027], ["O", "1a", 0.2311, 0.1392, 0.4998], ["O", "1a", 0.2405, 0.6451, 0.5007], ["O", "1a", 0.2995, 0.409, 0.3633], ["O", "1a", 0.3056, 0.9108, 0.3617], ["O", "1a", 0.3488, 0.7932, 0.8132], ["O", "1a", 0.3496, 0.2922, 0.8162], ["O", "1a", 0.403, 0.1967, 0.3157], ["O", "1a", 0.4124, 0.6981, 0.314], ["O", "1a", 0.4364, 0.4777, 0.638], ["O", "1a", 0.4448, 0.9802, 0.6381], ["O", "1a", 0.5065, 0.6039, 0.8635], ["O", "1a", 0.507, 0.1038, 0.8638], ["O", "1a", 0.5343, 0.8821, 0.1861], ["O", "1a", 0.5365, 0.3869, 0.1892], ["O", "1a", 0.5868, 0.2887, 0.684], ["O", "1a", 0.5991, 0.7918, 0.6875], ["O", "1a", 0.6438, 0.1699, 0.1354], ["O", "1a", 0.6445, 0.6713, 0.1384], ["O", "1a", 0.7074, 0.9381, 0.999], ["O", "1a", 0.7088, 0.4402, 0.002], ["O", "1a", 0.7372, 0.4045, 0.5003], ["O", "1a", 0.7403, 0.892, 0.5004], ["O", "1a", 0.8048, 0.1548, 0.3649], ["O", "1a", 0.8063, 0.6622, 0.3662], ["O", "1a", 0.8465, 0.5417, 0.8122], ["O", "1a", 0.8496, 0.0398, 0.8135], ["O", "1a", 0.9116, 0.9459, 0.3164], ["O", "1a", 0.9189, 0.4567, 0.3168], ["O", "1a", 0.9384, 0.7285, 0.6341], ["O", "1a", 0.9427, 0.2235, 0.636]], "relaxed_in": "r²SCAN+U (U = 1.4 eV on Ti)", "starting_structure": "a calculated one from the Materials Project"}, "ground_state": {"method": "r²SCAN+U", "program": "dft", "energy_above_hull_meV_per_atom": 0, "magnetic_order": "ferrimagnetic", "kind_of_order_is_decided_in_this_method": false}, "notes_on_the_results": {"notes": ["Those differ slightly, which adds to the error of any difference between the runs, and can by itself fail a check.", "As the potential relaxes it, without DFT, the vacancy is lowest at Mg4. It is as low at Mg3, 0.07 eV higher at Mg1, 0.07 eV higher at Mg2 and 0.07 eV higher at Mg6.", "The path also needs 5 other kinds of hop, with lower saddles, which this calculation left to the potential. The search tries no hop longer than 6.3 Å, and the 3.99 eV hop is nearly that long, so it may have missed a lower path.", "The supercell's net moment is 4.0 μB with the vacancy at rest, and 4.0 at the saddle. Each was started from one pattern of spins, and other states of the spins or orbitals, which weren't searched, could shift the barrier. With a U and so small a gap there are many such states, so the two cells may have ended in unlike ones.", "On the potential's vacancy and saddle, r²SCAN+U found forces of 0.24 eV/Å (rms). Relaxing them in r²SCAN+U moved atoms by up to 0.08 Å. That took 2 steps for the vacancy and 3 steps for the saddle.", "Of 26 candidate hops, the potential has a finished band for 21. The search dropped 5 of the 26 beforehand, for lying over about 5 eV halfway or for sliding to another resting place. With no correction for the cell's size, it has the limiting hop's top at 3.86 eV. The lowest hops that this calculation left to the potential are one from Mg2 to Mg5, of 3.77 Å along [210], with its top at 1.14 eV; one from Mg6 to Mg1, of 3.75 Å along [210], at 1.14 eV; one from Mg6 to Mg2, of 3.77 Å along [210], at 1.15 eV.", "The easiest path, which crosses the crystal along [210], takes 1.30 eV, by a calculation that rests partly on structures which only the potential relaxed.", "The potential's own barrier is rough, as any over 3 eV is, since a potential learns few cells that are so squeezed. PET-OMat takes no spins as input, and learned mostly from parallel ones.", "In the supercell the potential has 1.14 eV for the saddle that limits its own easiest path, and on the same structures, with no atom moved, a second potential, MACE-MPA-0, has 1.02 eV.", "The remaining notes are on the crystal's structure and ground state.", "The crystal's relaxation began in space group Cm with 32 atoms in the primitive cell, and didn't keep that symmetry.", "Against the structure on which the magnetic orders were first compared, the lowest one's relaxation shifts atoms by up to 0.10 Å."]}, "run_times": {"this_property": ["The learned potential PET-OMat, relaxations and nudged elastic bands for a vacancy's hops, then single points of the smaller cell in MACE-MPA-0 (127 atoms, at least 21 paths, minima and saddles relaxed again with 255 atoms): 40 min on 16 vCPUs (Intel Xeon).", "The learned potential PET-OMat, finite-difference Hessian to precondition DFT's steps, 10 runs (127 atoms): 1.9 to 2.8 min each on 4 vCPUs (AMD EPYC), summing to 24 min.", "r²SCAN+U single point, 30 runs (127 atoms, 8 k-points, spin-polarised, charged cell): 88 s to 9.2 min each on 16 vCPUs, summing to 1.9 h.", "r²SCAN+U single point, 12 runs (127 atoms, 8 k-points, spin-polarised, charged cell): 14 to 19 min each on 16 vCPUs (Intel Xeon), summing to 3.2 h.", "Together these used 94 vCPU-hours."]}}